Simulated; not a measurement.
{"formula": "MgZn", "space_group": "Pnma", "property": "relaxed structure and formation energy", "method": {"name": "r²SCAN", "program": "dft", "known_error": "On alloys and other crystals with few anions or none in our tests, it missed measured formation enthalpies by 0.05 eV per atom and volumes by 1.5% on average. Its competing phases and elements may have used any of our builds. Put on one zero, their energies agreed within 0.13 meV per atom in nine of ten, but about one magnetic run in fifty ended in another state."}, "notes": ["A learned potential took the relaxation's first steps, and DFT finished it. No distortion of lower symmetry was looked for, except any that an order of spins or orbitals brings, so the crystal may be unstable against one.", "The hull is built from a list of measured and predicted phases of these elements, in the same method. Most of those were relaxed by a learned potential and then loosely by DFT, which in a few left the potential's cell as it was.", "The states at the Fermi level are averaged over about 0.1 eV.", "The formation energy is relative to hcp Mg and hcp Zn."], "structure": {"cell": {"a": 5.758, "b": 4.412, "c": 5.571}, "sites": [["Mg", "4c", 0.1444, 0.25, 0.1317], ["Zn", "4c", 0.0471, 0.25, 0.6305]], "relaxed_in": "r²SCAN", "before_relaxation": {"source": "a calculated one from the Alexandria database", "space_group": "Pnma", "cell": {"a": 6.03, "b": 4.376, "c": 5.608}, "sites": [["Mg", "4c", 0.1496, 0.25, 0.1301], ["Zn", "4c", 0.0448, 0.25, 0.6318]]}}, "values": {"formation_energy_eV_per_atom": -0.08, "energy_above_hull_meV_per_atom": 44, "cohesive_energy_eV_per_atom": 1.67, "band_gap_eV": 0.0, "states_at_fermi_level_per_eV_per_atom": 0.27, "unenhanced_sommerfeld_coefficient_mJ_per_K2_per_mol_of_atoms": 0.64, "density_g_per_cm3": 4.21, "volume_Å3_per_atom": 17.69, "magnetic_order": "none", "dimensions_of_bonding": 3, "is_polar": false, "nearest_neighbours_Å": {"Zn–Zn": 2.7, "Mg–Zn": 2.74}, "neighbours": {"Mg": "7 Zn at 2.74 to 2.85 Å and 4 Mg (2 at 3.13 and 2 at 3.17 Å)", "Zn": "4 Zn (2 at 2.70 and 2 at 3.17 Å) and 7 Mg at 2.74 to 2.85 Å"}, "lowest_mixture_of_other_formulas": [{"formula": "MgZn2", "space_group": "P6_3/mmc", "share_of_atoms": 0.75, "formation_energy_eV_per_atom": -0.165, "structure_is_from": "the Materials Project"}, {"formula": "Mg", "share_of_atoms": 0.25}], "energy_above_that_mixture_meV_per_atom": 44}, "measured": ["Measured on MgZn (oP4 (AuCd type), Pmma): band gap 0 eV (a metal, no gap).", "Measured on MgZn (phase not stated): band gap 0 eV (metallic, no gap).", "Measured on MgZn (phase not stated): formation enthalpy -4 kcal/mol (298 K).", "Measured on MgZn (phase not stated): formation enthalpy -17.6 kJ/mol."], "notes_on_the_results": {"notes": ["Another structure of this formula, one built by analogy with a form of MgCo, in space group Fd-3m, lies 41 meV per atom below the crystal. That structure has a formation energy of −0.121 eV per atom and 17.7 Å³ per atom, and is listed with 24 atoms in its primitive cell. On its own mesh of k-points, that structure's gap is zero in r²SCAN.", "No lower state came from starting with parallel spins."]}, "run_times": {"relaxation_and_ground_state": ["The learned potential PET-MAD, first guess at the structure, which DFT may not use (8 atoms): 10 s on 4 vCPUs (Intel Xeon).", "r²SCAN single point, 5 runs (8 atoms): from 10 s (240 k-points, light settings) to 21 s (576 k-points) on 4 vCPUs (Intel Xeon), summing to 78 s.", "r²SCAN relaxation, 2 runs (8 atoms): 10 s (280 k-points, 6 steps) and 12 s (576 k-points, 5 steps) on 16 vCPUs.", "r²SCAN single point with band energies (8 atoms, 300 k-points, bands at 266 k-points): 10 s on 16 vCPUs (Intel Xeon).", "Together these used 14 vCPU-minutes."]}}